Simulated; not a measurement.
{"title": "Selective deposition: the packing of a layer of IMe [1,3-dimethylimidazol-2-ylidene] on bare TiN(100)", "series": [{"series": "Selective deposition: a layer of IMe [1,3-dimethylimidazol-2-ylidene] on each surface", "what_changes": "the surface"}, {"series": "Selective deposition: a layer of each inhibitor on bare TiN(100)", "what_changes": "the inhibitor"}], "layer": "a layer of C₅H₇N₂ from IMe, held by C–Ti bonds", "equation": "IMe → C₅H₇N₂* + ½ H₂", "notation": "A star marks what is bound to the surface.", "method": {"slab": "The slab was cut from the bulk crystal, with 4 atomic layers. The lowest 2 are held at the bulk's places. Its pattern was then repeated in a wider cell. For this record DFT relaxed all but the 80 held atoms of the slab's 160 (Ti₈₀N₈₀), in a periodic cell of 13.36 by 13.36 Å at 90° (1.78 nm²) that is 27.5 Å high.", "dft": "Plane-wave PAW DFT, with a cutoff of 510 eV (around which the plane waves fade out), a 2×2 mesh of k-points shifted from Γ by 0.5 and 0.5 of a step, Gaussian smearing of 0.2 eV and a dipole correction. Each gas is one molecule in a box, at the same cutoff. Structures were converged on r²SCAN+rVV10's own forces, nearly always to 0.04 eV/Å, and to 0.1 unless a doubt says otherwise, by our optimiser, in which a learned potential only chooses the next point. Each energy is then a single point with a search for lower electronic states, magnetic ones included. The values in optB88-vdW, rev-vdW-DF2 and RPBE are such single points on r²SCAN+rVV10's structures, and not those methods' own minima or saddles. RPBE has no dispersion term, so can put a state that dispersion binds, as it does a large adsorbed molecule, far too high.", "form": "Its form is the product of a first reaction on the clean face: scission of one of its C–H bonds on the face's metal atoms. Our rule on r²SCAN+rVV10's rates picked it as the likeliest to last, of the forms that were calculated. The hydrogen that it leaves on the face is taken to go as H₂, with no barrier calculated. The fragment may well go on to lose more, which this layer leaves out.", "search": "Molecules were added one at a time, from 693 starts in all, which the potential PET-MAD (PET-MAD-S 1.6, learned from r²SCAN without spin), with D3(BJ) added, relaxed and ranked. The molecules could change their sites, and evenly spaced starts were tried too. The best were also annealed from 450 K with a second learned potential. At each listed coverage DFT took a few steps from the best few of each search, and relaxed the lowest. A lower packing may exist."}, "known_errors": ["This method's transition states missed our check against measurements: r²SCAN+rVV10 put 18 of 19, mostly of small molecules on silicon and metals, lower against the gas than experiments do, and was off by 0.38 eV on average (76% of their mean size, or 3.7 decades in a rate at 250 °C), and rev-vdW-DF2 by 0.30 eV (59%). A second check judged r²SCAN+rVV10's mean errors by pass marks that we fixed beforehand. Its measurements are mostly of small molecules, and its desorptions mostly of weakly bound ones, near 200 K. The 55 free-energy barriers to desorption from metals were 22% off, mostly too high, which passes, but is no better than guessing one value for all (rev-vdW-DF2 was 30% off, mostly too low, and misses). Without Au and Ag r²SCAN+rVV10's error is 32%, which would miss. The 31 on bare oxides and graphite were 18% off, which passes (rev-vdW-DF2 was 29% off, and misses). The 20 prefactors of desorption were 1.5 decades off, mostly too high, which only just passes, but is no better than guessing one value for all. The 16 free-energy barriers to a first reaction on metals were 26% off, mostly too low, which misses (rev-vdW-DF2 was 26% off, mostly too low, and misses). The 14 free-energy barriers to a layer's decomposition on metals were 51% off, mostly too high, which misses, and is no better than guessing one value for all (rev-vdW-DF2 was 50% off, and misses). The worst was four times too high, in a perfect layer that left its fragments no free site, and 3 more layers gave no value. The 10 chances that a precursor reacts at a collision were 4.2 decades off, too high in 8, which misses, and is no better than guessing one value for all (rev-vdW-DF2 was 4.0 decades off, too high in 8, and misses). About half of those references are our estimates from the dose that saturates a face, whereas the calculation is for its best site. The 12 chances that H₂ or CH₄ reacts at a collision with a metal were 1.6 decades off, too high in 12, which passes (rev-vdW-DF2 was 1.0 decades off, too high in 10, and passes). The 43 full layers' densities were 27% off, which misses. On metals the outcome was right for 42 of 43 molecules that react on heating, and 18 of 27 that leave whole, which misses. Another 5 of its slowest cases hadn't ended. No rate was checked for a precursor of Mo, Ru or Hf, on a native oxide, or for any precursor on a layer.", "Of 30 random early layers that were searched again, twice as hard and from another seed, 28 (nine on conductors) were compared in r²SCAN+rVV10, as the other two had since been given another form. The full layer's count changed in 10 (36%), by one molecule in seven and by two in three, so its density is rough. At the same coverage the mean energy of adding moved by 0.05 eV on average (4% of its mean size), either way. The first molecule's moved by over 0.1 eV in five, and by 0.69 eV (32%) at most.", "Every molecule takes one form, that of the first on the clean face, and counts only if it lies about as close to the face as that. Later reactions, such as further bonds to the face or cross-links, are left out, as are the barriers to adding each molecule. The cell holds a whole number of molecules, so the density comes in steps of 0.56 per nm². A real layer has disorder and gaps that so small a cell can't show.", "Energies are electronic ones, extrapolated to no smearing, with no zero-point, thermal or entropy terms and no spin–orbit coupling. They hold for this slab and coverage, and the slab's size wasn't varied for this case.", "These are calculated steps on ideal slabs, and no forecast of whether or where a film grows, even where the methods agree. A rule that we built on such steps called 22 of 50 published cases of selective deposition rightly (44%), where always saying “no selectivity” gets 25."], "coverages": {"about": "An energy of adding is the equation's, for each molecule that was added since the row before, and is negative where that is favourable. Heights are those of each molecule's top atom above the clean face's four highest heavy atoms. The hidden share and the widest opening (a circle's diameter) are of the molecules' van der Waals spheres, seen from straight above. The spacing is the mean distance to the nearest molecule's foot. Charges are Bader's, for each molecule's largest fragment. All but the energies are r²SCAN+rVV10's.", "in_order": [{"molecules": 0, "per_nm2": 0.0, "dipole_e_Å": -0.25, "work_function_eV": 2.81}, {"molecules": 1, "per_nm2": 0.6, "energy_of_adding_eV": {"r²SCAN+rVV10": -1.47, "rev-vdW-DF2": -1.22, "optB88-vdW": -1.38, "RPBE": -0.13}, "bonds_to_the_face": {"C–Ti": {"for_each_molecule": 2.0, "mean_Å": 2.23}}, "heights_Å": [5.4], "spacing_Å": 13.4, "hidden_share": 0.17, "widest_opening_Å": 10.7, "charge_e": -0.56, "dipole_e_Å": 0.09, "work_function_eV": 2.46}, {"molecules": 2, "per_nm2": 1.1, "bonds_to_the_face": {"C–Ti": {"for_each_molecule": 2.0, "mean_Å": 2.24}}, "heights_Å": [5.4, 5.4], "spacing_Å": 4.6, "hidden_share": 0.33, "widest_opening_Å": 10.1, "charge_e": -0.57, "dipole_e_Å": 0.32, "work_function_eV": 2.22}, {"molecules": 3, "per_nm2": 1.7, "bonds_to_the_face": {"C–Ti": {"for_each_molecule": 2.0, "mean_Å": 2.24}}, "heights_Å": [5.3, 5.4, 5.4], "spacing_Å": 5.2, "hidden_share": 0.49, "widest_opening_Å": 6.9, "charge_e": -0.58, "dipole_e_Å": 0.51, "work_function_eV": 2.01}, {"molecules": 4, "per_nm2": 2.2, "bonds_to_the_face": {"C–Ti": {"for_each_molecule": 2.0, "mean_Å": 2.24}}, "heights_Å": [5.3, 5.4, 5.4, 5.4], "spacing_Å": 5.0, "hidden_share": 0.64, "widest_opening_Å": 4.9, "charge_e": -0.58, "dipole_e_Å": 0.67, "work_function_eV": 1.83}, {"molecules": 5, "per_nm2": 2.8, "bonds_to_the_face": {"C–Ti": {"for_each_molecule": 2.0, "mean_Å": 2.24}}, "heights_Å": [5.3, 5.3, 5.3, 5.3, 5.4], "spacing_Å": 5.2, "hidden_share": 0.81, "widest_opening_Å": 2.3, "charge_e": -0.58, "dipole_e_Å": 0.79, "work_function_eV": 1.71}, {"molecules": 6, "per_nm2": 3.4, "is": "the full layer", "bonds_to_the_face": {"C–Ti": {"for_each_molecule": 2.0, "mean_Å": 2.24}}, "heights_Å": [5.3, 5.3, 5.4, 5.4, 5.4, 5.5], "spacing_Å": 4.4, "hidden_share": 0.92, "widest_opening_Å": 2.7, "charge_e": -0.57, "dipole_e_Å": 0.93, "work_function_eV": 1.55}, {"molecules": 7, "per_nm2": 3.9, "is": "one more than the full layer", "bonds_to_the_face": {"C–Ti": {"for_each_molecule": 1.9, "mean_Å": 2.23}}, "heights_Å": [5.3, 5.3, 5.4, 5.4, 5.5, 5.5, 6.5], "spacing_Å": 4.2, "hidden_share": 0.99, "widest_opening_Å": 1.0, "charge_e": -0.57, "dipole_e_Å": 0.91, "work_function_eV": 1.56}]}, "full_layer": {"criterion": "By our own criterion the layer is full once further molecules would each gain over 0.5 eV less than the first, on average. That is the least limit that we use.", "molecules": 6, "per_nm2": 3.4, "count_by_each_method_among_the_listed_coverages": {"r²SCAN+rVV10": 6, "rev-vdW-DF2": 6, "optB88-vdW": 6, "RPBE": 5}}, "values": [{"quantity": "the energy of adding the first molecule", "eV": {"r²SCAN+rVV10": -1.47, "rev-vdW-DF2": -1.22, "optB88-vdW": -1.38, "RPBE": -0.13}, "agreement": "The slab's 3 methods with dispersion agree on the sign, and span 0.25 eV, or 17% of r²SCAN+rVV10's value. RPBE, without dispersion, has the same sign as r²SCAN+rVV10."}, {"quantity": "the mean energy of adding a molecule, up to the full layer", "eV": {"r²SCAN+rVV10": -1.57, "rev-vdW-DF2": -1.3, "optB88-vdW": -1.53, "RPBE": 0.3}, "agreement": "The slab's 3 methods with dispersion agree on the sign, and span 0.27 eV, or 17% of r²SCAN+rVV10's value. RPBE, without dispersion, has the opposite sign to r²SCAN+rVV10."}], "notes": ["On a 3×3 mesh of k-points, r²SCAN+rVV10 moves the first molecule's energy by -0.05 eV (3%).", "On a 3×3 mesh of k-points, r²SCAN+rVV10 moves the full layer's mean energy by -0.04 eV (2%)."], "structure": {"about": "The full layer as r²SCAN+rVV10 relaxed it, in Å, without the hydrogens on carbon. The vacuum lies along +z.", "cell_in_the_plane": [[13.36, 0.0], [0.0, 13.36]], "molecules": ["C -0.31 9.46 15.44; N 0.96 10.14 15.63; C 1.58 10.29 16.85; C 2.72 10.98 16.60; N 2.76 11.24 15.24; C 3.86 11.97 14.61; C 1.68 10.71 14.62", "C 15.00 14.48 15.67; N 13.77 13.73 15.74; C 13.18 13.42 16.95; C 12.04 12.75 16.65; N 11.97 12.67 15.27; C 10.82 12.05 14.61; C 13.04 13.27 14.68", "C 9.12 -4.51 15.35; N 8.45 -3.24 15.57; C 8.23 -2.70 16.82; C 7.63 -1.50 16.61; N 7.50 -1.34 15.24; C 6.95 -0.12 14.64; C 8.01 -2.41 14.58", "C 2.95 7.09 15.45; N 3.56 5.80 15.64; C 3.65 5.17 16.86; C 4.23 3.97 16.62; N 4.47 3.89 15.26; C 5.08 2.71 14.63; C 4.04 5.02 14.63", "C 7.70 4.86 15.41; N 7.00 6.11 15.62; C 6.74 6.66 16.86; C 6.11 7.83 16.62; N 6.00 7.98 15.25; C 5.39 9.16 14.63; C 6.55 6.92 14.61", "C -3.36 1.96 15.37; N -2.13 2.69 15.57; C -1.73 3.19 16.79; C -0.53 3.80 16.57; N -0.24 3.65 15.23; C 0.98 4.20 14.62; C -1.23 2.98 14.59"], "atoms_of_the_face_that_they_are_bonded_to": "Ti -0.01 0.00 12.41; Ti 1.35 10.69 12.38; Ti 4.01 12.01 12.41; Ti 6.68 0.00 12.43; Ti 5.35 9.33 12.42; Ti 8.04 10.70 12.36; Ti 10.71 12.03 12.40; Ti 12.01 2.69 12.37; Ti 1.31 4.01 12.42; Ti 4.00 5.32 12.39; Ti 6.68 6.69 12.38; Ti 5.35 2.67 12.42"}, "run_times": ["search for a layer's packing with the learned potential PET-MAD and D3(BJ), 8 runs (174 to 272 atoms): 446 to 1,244 s each on 32 vCPUs (AMD EPYC, Intel Xeon).", "r²SCAN+rVV10 relaxation, with the learned potential PET-MAD choosing the steps, 3 runs (160 to 230 atoms): 149 to 866 s each on 16 vCPUs (AMD EPYC, Intel Xeon).", "r²SCAN+rVV10 single point, with a search for lower electronic states, 10 runs (160 to 258 atoms): 878 to 2,708 s each on 16 vCPUs (AMD EPYC, Intel Xeon).", "anneals by molecular dynamics, and relaxations with a learned potential, and not DFT, 7 runs (174 to 258 atoms): 79 to 182 s each on one shared H100.", "r²SCAN+rVV10 start of a relaxation, with the learned potential PET-MAD choosing the steps, 33 runs (174 to 258 atoms): 122 to 1,040 s each on 16 vCPUs (AMD EPYC, Intel Xeon).", "r²SCAN+rVV10 relaxation of a molecule in the DFT code, with the learned potential PET-MAD choosing the steps, 2 runs (2 to 15 atoms): 13 to 38 s each on 8 vCPUs (AMD EPYC, Intel Xeon).", "r²SCAN+rVV10 single point of a molecule in the DFT code, with a search for lower electronic states, 2 runs (2 to 15 atoms): 14 to 89 s each on 8 vCPUs (AMD EPYC, Intel Xeon).", "search for a layer's weakest molecule with the learned potential PET-MAD and D3(BJ) (244 atoms): 69 s on 16 vCPUs (AMD EPYC).", "rev-vdW-DF2 single point, with a search for lower electronic states, 9 runs (160 to 258 atoms): 324 to 1,314 s each on 16 vCPUs (AMD EPYC, Intel Xeon).", "optB88-vdW single point, with a search for lower electronic states, 9 runs (160 to 258 atoms): 453 to 2,594 s each on 16 vCPUs (AMD EPYC, Intel Xeon).", "RPBE single point, with a search for lower electronic states, 9 runs (160 to 258 atoms): 388 to 1,611 s each on 16 vCPUs (AMD EPYC, Intel Xeon).", "rev-vdW-DF2 single point of a molecule in the DFT code, with a search for lower electronic states, 2 runs (2 to 15 atoms): 14 to 24 s each on 8 vCPUs (AMD EPYC).", "optB88-vdW single point of a molecule in the DFT code, with a search for lower electronic states, 2 runs (2 to 15 atoms): 14 to 25 s each on 8 vCPUs (AMD EPYC).", "RPBE single point of a molecule in the DFT code, with a search for lower electronic states, 2 runs (2 to 15 atoms): 7 to 17 s each on 8 vCPUs (AMD EPYC).", "r²SCAN+rVV10 single point, with a search for lower electronic states, 3 runs (160 to 244 atoms): 1,194 to 2,274 s each on 32 vCPUs (Intel Xeon)."]}